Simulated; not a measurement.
{"formula": "LiPbCrCl6", "space_group": "P-31c", "property": "effective masses", "method": {"name": "r²SCAN+U without spin–orbit coupling or phonons, as the bare bands' conductivity masses, averaged over each edge's carriers at 300 K", "program": "The DFT code and BoltzTraP2 26.3.1", "known_error": "We have no test on magnets, whose masses depend strongly on the functional and the U."}, "notes": ["A carrier's mass is the harmonic mean over directions.", "The distance to the next band is the least at one k-point, among the states within 0.1 eV of the edge.", "The masses are averaged over magnetic domains.", "Spin–orbit coupling on its heavy atoms can change the masses markedly.", "The moments are held in their order, which a real crystal may have lost at 300 K. Another order, even of nearly the same energy, can halve or double a heavy mass.", "These masses can depend strongly on the U, and with the same U two codes differed by a quarter in one of our tests. Real carriers in such a crystal may hop as small polarons, which are left out.", "The remaining notes are on the crystal's structure and ground state.", "In our tests on five chlorides and bromides, the gap in r²SCAN with a U was up to 1.5 eV too narrow.", "r²SCAN+U can choose the wrong magnetic order, or give one to a crystal that really has none."], "values": {"electron_mass_mₑ": 2.7, "electron_masses_by_direction_mₑ": {"in the ab plane": 3.2, "along c": 2.0}, "electron_density_of_states_mass_mₑ": 4.3, "effective_density_of_conduction_states_at_300_K_per_cm3": 2.2e+20, "distance_to_the_next_conduction_band_of_its_spin_eV": 0.01, "hole_mass_mₑ": 0.91, "hole_masses_by_direction_mₑ": {"in the ab plane": 1.0, "along c": 0.78}, "hole_density_of_states_mass_mₑ": 0.82, "effective_density_of_valence_states_at_300_K_per_cm3": 1.9e+19, "distance_to_the_next_valence_band_of_its_spin_eV": 0.09}, "structure": {"cell": {"a": 6.405, "c": 12.243}, "sites": [["Li", "2c", "1/3", "2/3", 0.25], ["Pb", "2b", 0, 0, 0], ["Cr", "2d", "2/3", "1/3", 0.25], ["Cl", "12i", 0.02, 0.377, 0.6388]], "relaxed_in": "r²SCAN+U (U = 1 eV on Cr)", "starting_structure": "a calculated one from the Alexandria database"}, "ground_state": {"method": "r²SCAN+U", "program": "dft", "energy_above_hull_meV_per_atom": 30, "magnetic_order": "antiferromagnetic"}, "notes_on_the_results": {"notes": ["The magnetic cell is twice as large as the crystal's primitive cell. That folds the bands, so the next band can be the same one, brought from another wavevector."]}, "run_times": {"this_property": ["r²SCAN+U single point with band energies, 9 runs (36 atoms, 54 k-points, spin-polarised): from 55 s (bands at 22 k-points) to 4.9 min (bands at 132 k-points) on 16 vCPUs, summing to 23 min.", "BoltzTraP2, band interpolation and Boltzmann transport (36 atoms, 20 bands, 467 irreducible k-points): 9 s on 4 vCPUs (Intel Xeon).", "Together these used 6.3 vCPU-hours."]}}